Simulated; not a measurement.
{"formula": "BaSrAu2P2", "space_group": "P-3m1", "property": "electric field gradients and quadrupole couplings", "method": {"name": "r²SCAN", "program": "dft", "known_error": "These runs use's own PAW data, which differ from the ground state's."}, "notes": ["The gradients are for atoms at rest. Vzz is the tensor's principal value of largest size. A coupling is the size of eQVzz/h, for the isotope's tabulated quadrupole moment Q (Stone, IAEA, INDC(NDS)-0833, 2021).", "Spin–orbit coupling is left out, which can move the gradients at and beside Au. In our tests it moved some heavy elements' by next to nothing, and Bi's in Bi₂Se₃ by over half."], "caution": "Some of these results are doubtful; see the notes after them.", "structure": {"cell": {"a": 4.387, "c": 8.793}, "sites": [["Ba", "1a", 0, 0, 0], ["Sr", "1b", 0, 0, 0.5], ["Au", "2d", "1/3", "2/3", 0.2638], ["P", "2d", "1/3", "2/3", 0.7403]], "relaxed_in": "r²SCAN", "starting_structure": "a calculated one from the Open Quantum Materials Database"}, "values": {"sites": {"Ba": {"Vzz_1e21_V_per_m2": -5.49, "asymmetry": 0.0, "isotope": "137Ba", "quadrupole_coupling_size_MHz": 31.3, "highest_NQR_line_MHz": 15.7}, "Sr": {"Vzz_1e21_V_per_m2": -1.07, "asymmetry": 0.0, "isotope": "87Sr", "quadrupole_coupling_size_MHz": 7.88, "highest_NQR_line_MHz": 1.31}, "Au": {"Vzz_1e21_V_per_m2": 55.1, "asymmetry": 0.0, "Vzz_axis": "along c", "isotope": "197Au", "quadrupole_coupling_size_MHz": 728, "highest_NQR_line_MHz": 364}, "P": {"Vzz_1e21_V_per_m2": -7.0, "asymmetry": 0.0}}}, "ground_state": {"method": "r²SCAN", "program": "dft", "energy_above_hull_meV_per_atom": 1, "magnetic_order": "none"}, "notes_on_the_results": {"notes": ["By Löwdin's projections in the DFT code, Au's d orbitals hold 9.62 electrons, and dxy + dx²−y² − (dxz + dyz)/2 − dz² is −0.04, with z along the axis of Vzz. These counts move charge from anions to cations, so they compare only between sites with like neighbours, and to about 0.03 electron. A positive imbalance makes Vzz more positive, but uneven p orbitals, which aren't counted, often outweigh it.", "The gradient at Au is less sure than the known error says. Those of linear gold(I) were 11 to 38% too small, and those of square-planar gold(III) up to 1.9 mm/s off, most of all where the measured one is near zero.", "At Ba, Sr and P, a coarser mesh of k-points may change the gradient by up to a quarter, or by 0.04 × 10²¹ V/m² where it is small."]}, "run_times": {"this_property": ["r²SCAN single point with electric field gradients (6 atoms, 3,087 k-points): 24 s on 4 vCPUs (AMD EPYC).", "r²SCAN single point with electric field gradients on a coarser k-mesh as a check (6 atoms, 1,800 k-points): 20 s on 4 vCPUs (Intel Xeon).", "r²SCAN single point (6 atoms, 726 k-points): 15 s on 4 vCPUs (AMD EPYC).", "Together these used 3.9 vCPU-minutes."]}}